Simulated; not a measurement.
{"formula": "LaPt2Au10", "space_group": "Fmmm", "property": "electric field gradients and quadrupole couplings", "method": {"name": "r²SCAN", "program": "dft", "known_error": "These runs use's own PAW data, which differ from the ground state's."}, "notes": ["The gradients are for atoms at rest. Vzz is the tensor's principal value of largest size. A coupling is the size of eQVzz/h, for the isotope's tabulated quadrupole moment Q (Stone, IAEA, INDC(NDS)-0833, 2021). A site's number counts its element's sites in the structure's order.", "Spin–orbit coupling is left out, which can move the gradients at and beside Pt and Au. In our tests it moved some heavy elements' by next to nothing, and Bi's in Bi₂Se₃ by over half.", "We haven't compared a gradient at Pt with measurement, so the known error doesn't cover it."], "caution": "Some of these results are doubtful; see the notes after them.", "values": {"sites": {"La": {"Vzz_1e21_V_per_m2": -4.21, "asymmetry": 0.54, "isotope": "139La", "quadrupole_coupling_size_MHz": 21.0, "highest_NQR_line_MHz": 4.35}, "Pt": {"Vzz_1e21_V_per_m2": -18.0, "asymmetry": 0.74}, "Au1": {"Vzz_1e21_V_per_m2": -15.3, "asymmetry": 0.85, "Vzz_axis": "at 39° to its shortest bond (to Au)", "isotope": "197Au", "quadrupole_coupling_size_MHz": 203, "highest_NQR_line_MHz": 113}, "Au2": {"Vzz_1e21_V_per_m2": -25.1, "asymmetry": 0.09, "Vzz_axis": "at 31° to its shortest bond (to Pt)", "isotope": "197Au", "quadrupole_coupling_size_MHz": 332, "highest_NQR_line_MHz": 166}, "Au3": {"Vzz_1e21_V_per_m2": 17.9, "asymmetry": 0.89, "Vzz_axis": "towards a neighbouring Au", "isotope": "197Au", "quadrupole_coupling_size_MHz": 237, "highest_NQR_line_MHz": 133}}}, "structure": {"cell": {"a": 5.667, "b": 12.981, "c": 13.391}, "sites": [["La", "4a", 0, 0, 0], ["Pt", "8e", 0.25, 0.25, 0], ["Au", "8d", 0.25, 0, 0.25], ["Au", "16m", 0, 0.1087, 0.3926], ["Au", "16m", 0, 0.1741, 0.1682]], "relaxed_in": "r²SCAN", "starting_structure": "a calculated one from the Alexandria database"}, "ground_state": {"method": "r²SCAN", "program": "dft", "energy_above_hull_meV_per_atom": 50, "magnetic_order": "none"}, "notes_on_the_results": {"notes": ["At Au1, a coarser mesh of k-points changes the gradient by 5%.", "By Löwdin's projections in the DFT code, Au1's d orbitals hold 9.72 electrons, and dxy + dx²−y² − (dxz + dyz)/2 − dz² is +0.02, with z along the axis of Vzz; Au2's d orbitals hold 9.71 electrons, and dxy + dx²−y² − (dxz + dyz)/2 − dz² is +0.04, with z along the axis of Vzz; Au3's d orbitals hold 9.76 electrons, and dxy + dx²−y² − (dxz + dyz)/2 − dz² is +0.03, with z along the axis of Vzz. These counts move charge from anions to cations, so they compare only between sites with like neighbours, and to about 0.03 electron. A positive imbalance makes Vzz more positive, but uneven p orbitals, which aren't counted, often outweigh it.", "The gradient at Pt is what is left of large parts that cancel.", "The gradient at Au1, Au2 and Au3 is less sure than the known error says. Those of linear gold(I) were 11 to 38% too small, and those of square-planar gold(III) up to 1.9 mm/s off, most of all where the measured one is near zero.", "At La and Pt, a coarser mesh of k-points may change the gradient by up to a quarter, or by 0.04 × 10²¹ V/m² where it is small.", "Where the asymmetry is near 1, Vzz's sign and axis say little."]}, "run_times": {"this_property": ["r²SCAN single point with electric field gradients (13 atoms, 768 k-points): 3.6 min on 4 vCPUs (Intel Xeon).", "r²SCAN single point with electric field gradients on a coarser k-mesh as a check (13 atoms, 360 k-points): 54 s on 4 vCPUs (Intel Xeon).", "r²SCAN single point (13 atoms, 360 k-points): 28 s on 16 vCPUs (Intel Xeon).", "Together these used 26 vCPU-minutes."]}}